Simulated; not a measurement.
{"formula": "CdS", "space_group": "F-43m", "property": "sound speeds, the Debye temperature, and rough estimates of the thermal conductivity", "method": {"name": "Christoffel's equation for sound, starting from the crystal as relaxed in rev-vdW-DF2", "program": "VASP 6.6.1", "run_in": "rev-vdW-DF2", "by_quantity": ["Debye temperature, longitudinal speed of sound, transverse speed of sound: rev-vdW-DF2, from the elastic constants"], "in_general": "The elastic constants, from strained cells in the ground state's own method, give the speeds and the Debye temperature. Cahill's model gives the conductivity of a glass, and Slack's formula a rough one for the crystal, with no scattering calculated and the anharmonicity guessed from Poisson's ratio. In our test on 51 measured crystals, with r²SCAN's elastic constants, Slack's was typically off by a factor of 2.6, either way. The ground state's own program gives the stresses. Our own scripts fit the elastic constants to them, and apply the published formulas."}, "values": {"longitudinal_sound_speed_of_a_polycrystal_in_km/s": 4.08, "shear_sound_speed_of_a_polycrystal_in_km/s": 1.85, "Debye_mean_of_the_sound_speeds_in_km/s": 2.06, "highest_sound_speed_in_any_direction_in_km/s": 4.36, "lowest_sound_speed_in_any_direction_in_km/s": 1.36, "acoustic_impedance_of_a_polycrystal_in_MRayl": 19.3, "Debye_temperature_from_the_elastic_constants_in_K": 208, "least_lattice_thermal_conductivity_at_300_K_by_Cahill's_model_in_W/(m_K)": 0.48, "lattice_thermal_conductivity_at_300_K_by_Slack's_formula_in_W/(m_K)": 2.2}, "structure": {"cell": {"a": 5.879}, "sites": [["Cd", "4a", 0, 0, 0], ["S", "4c", 0.25, 0.25, 0.25]], "relaxed_in": "rev-vdW-DF2", "starting_structure": "a measured one from the Crystallography Open Database"}, "notes_on_the_results": {"notes": ["Sound, from the elastic constants by VASP's rev-vdW-DF2: in a polycrystal 4.08 km/s lengthwise and 1.85 in shear, from a bulk modulus of 57.1 GPa, a shear modulus of 16.2 GPa and a density of 4.72 g/cm³. Its acoustic impedance is 19.3 MRayl.", "The three waves' speeds in km/s are 3.82, 2.27 and 2.27 along a. Over all directions they range from 1.36 to 4.36.", "Debye temperature: 208 K, from a mean speed of 2.06 km/s, which is over the single crystal's directions and weights the slowest waves most.", "Cahill's model gives 0.48 W/(m K) at 300 K for the conductivity that its lattice would have as a glass, which is roughly the least that it could have.", "Slack's formula gives 2.2 W/(m K) at 300 K, for 2 atoms in the primitive cell and a Grüneisen parameter of 2.32, which is only guessed from Poisson's ratio, 0.37. No scattering of phonons was calculated."]}, "run_times": {"this_calculation": ["The learned potential PET-OMat, finite-difference Hessian to precondition DFT's relaxation, 2 runs (2 atoms): 9 to 10 s each on 4 vCPUs (AMD EPYC).", "VASP, rev-vdW-DF2 relaxation in a fixed cell for the elastic constants, 2 runs (2 atoms, 1,024 k-points): 44 s (2 steps) and 67 s (3 steps) on 16 vCPUs (AMD EPYC).", "Together these used 31 vCPU-minutes."]}}